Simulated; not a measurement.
{"formula": "K2S", "space_group": "Fm-3m", "property": "an insulator's gap by self-consistent GW, the same whatever the starting functional", "method": {"name": "QSGW, starting from the crystal as relaxed in r²SCAN+rVV10", "program": "VASP 6.6.1; our DFT code", "as_run": ["QSGW, by VASP on top of our DFT code's G₀W₀, on the structure that r²SCAN+rVV10 relaxed in our DFT code, without spin–orbit coupling or phonons. Starting from HSE06, the levels and orbitals are iterated in both G and the screening."], "by_quantity": ["band gap, least direct gap: QSGW"], "in_general": "Quasiparticle self-consistent GW iterates the levels and orbitals until they reproduce themselves, so it doesn't depend on the starting functional. Its screening lacks the attraction between electrons and holes and is too weak, so its gaps were 0.55 eV wider than measured ones on average over 154 crystals (Großmann and colleagues, 2025). Spin–orbit coupling and phonons, which both narrow gaps, are left out. Our DFT code calculates the first step and VASP the further cycles. Our own scripts extrapolate the first step in plane waves and k-points, add the cycles' change, corrected for their coarse mesh, and interpolate onto denser bands."}, "notes": ["QSGW, by VASP on top of our DFT code's G₀W₀, on the structure that r²SCAN+rVV10 relaxed in our DFT code, without spin–orbit coupling or phonons. Starting from HSE06, the levels and orbitals are iterated in both G and the screening."], "structure": {"cell": {"a": 7.358}, "sites": [["K", "8c", 0.25, 0.25, 0.25], ["S", "4a", 0, 0, 0]], "relaxed_in": "r²SCAN+rVV10", "starting_structure": "a measured one from the Crystallography Open Database"}, "values": {"band_gap_by_QSGW_in_eV": 5.43, "least_direct_gap_by_QSGW_in_eV": 5.6}, "notes_on_the_results": {"notes": ["Band gap by QSGW: 5.43 eV, indirect, from X to Γ. The least direct gap is 5.60 eV, at Γ.", "Between the two edge states HSE06 gives a gap of 3.36 eV, one step of GW from it gives 4.64 and QSGW gives 5.43."], "on_the_method": {"caveats": ["The numerical error is about ±0.11 eV, its largest part from the cycles' k-mesh."], "uncertainty_of_the_calculation": {"band gap": "0.11 eV"}}}, "run_times": {"this_calculation": ["Our DFT code, G₀W₀@HSE06 quasiparticle energies with their ground state, 2 runs (3 atoms, 238 bands, 100 eV screening cutoff): 27 s (3×3×3 k-mesh) and 47 s (4×4×4 k-mesh) on 4 vCPUs (AMD EPYC).", "Our DFT code, G₀W₀@r²SCAN quasiparticle energies with their ground state, 4 runs (3 atoms, 2×2×2 k-mesh): from 3 s (238 bands, 100 eV screening cutoff) to 4.0 min (1,821 bands, 400 eV screening cutoff) on 4 vCPUs (AMD EPYC), summing to 5.0 min.", "Our DFT code, r²SCAN+rVV10 single point with band energies (3 atoms, 5×5×5 k-mesh, bands at 3 k-points): 2 s on 4 vCPUs (AMD EPYC)."]}}